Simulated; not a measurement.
{"formula": "AgIO3", "space_group": "Pbca", "property": "the gap and the moments in a hybrid functional", "method": {"name": "a hybrid functional, starting from the crystal as relaxed in r²SCAN+rVV10", "program": "dft", "settings": {"hybrid": "PBE0"}, "run_in": "PBE0", "as_run": ["The DFT code calculated the crystal as relaxed in r²SCAN+rVV10, with no atom moved, in PBE0, which has 25% exact exchange at every range, with the rest of exchange and correlation from PBE."], "in_general": "Bands and any moments are made self-consistent in the hybrid from the ground state's magnetic order, with atoms held and without spin–orbit coupling. The less a crystal screens, the more exact exchange it needs. In our tests against 125 nonmagnetic solids' measured gaps, HSE06 was mostly nearer where PBE0 gave under 5 eV, which averaged 0.5 too wide. PBE0 was nearer above. Beyond 6.5 eV both fell short. The DFT code gives the levels and the moments, and our own scripts find the band edges among them."}, "notes": ["The DFT code calculated the crystal as relaxed in r²SCAN+rVV10, with no atom moved, in PBE0, which has 25% exact exchange at every range, with the rest of exchange and correlation from PBE."], "values": {"band_gap_by_PBE0_in_eV": 4.58}, "structure": {"cell": {"a": 5.367, "b": 7.411, "c": 15.127}, "sites": [["Ag", "8c", 0.2399, 0.1543, 0.2109], ["I", "8c", 0.2243, 0.5969, 0.9189], ["O", "8c", 0.0133, 0.7099, 0.4137], ["O", "8c", 0.0164, 0.5778, 0.0878], ["O", "8c", 0.1719, 0.0968, 0.8037]], "relaxed_in": "r²SCAN+rVV10", "starting_structure": "a calculated one from the Materials Project"}, "notes_on_the_results": {"notes": ["Band gap (PBE0): 4.58 eV, indirect, from a point near k = (0, 0.33, 0) to Γ. At their nearest, the two edges' k-points lie 0.28 Å⁻¹ apart. The least direct gap is 4.64 eV, at Γ. r²SCAN+rVV10's own gap is 2.68 eV, and its least direct gap is 2.70 eV. Here k is in the reciprocal axes of the conventional cell."]}, "run_times": {"this_calculation": ["PBE0 single point with band energies (40 atoms, 18 k-points, bands at 7 k-points): 4.5 min on 32 vCPUs (AMD EPYC)."]}}